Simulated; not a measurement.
{"formula": "CoRhSb2", "space_group": "P-3m1", "property": "electric field gradients and quadrupole couplings", "method": {"name": "r²SCAN", "program": "dft", "known_error": "In our tests on 74 crystals, none a known magnet or with a U, 83 quadrupole couplings lay typically 10% from the measured ones, but small ones can be far off, and in four salts with nearly degenerate d orbitals Fe's Mössbauer splittings were mostly 1.6 to 3 times too large."}, "notes": ["The gradients are for atoms at rest. Vzz is the tensor's principal value of largest size. A coupling is the size of eQVzz/h, for the isotope's tabulated quadrupole moment Q (Stone, IAEA, INDC(NDS)-0833, 2021).", "Spin–orbit coupling is left out, which can move the gradients at and beside Sb. In our tests it moved some heavy elements' by next to nothing, and Bi's in Bi₂Se₃ by over half.", "The gradients are those of the magnetic state, whose order, uneven filling of the orbitals or slight distortion can give a site a gradient or an asymmetry that the structure's symmetry forbids. Where it makes a site's atoms differ, the largest is given. An NQR line leaves out the hyperfine field of that order, which would split it.", "The remaining notes are on the crystal's structure and ground state.", "r²SCAN puts the magnetic metals Cr, Fe and Co too low in energy beside many of their compounds, so one that has been made can seem unstable, most of all where that element is among its competing phases."], "caution": "Some of these results are doubtful; see the notes after them.", "values": {"sites": {"Co": {"Vzz_1e21_V_per_m2": -0.95, "asymmetry": 0.44, "isotope": "59Co", "quadrupole_coupling_size_MHz": 9.61, "highest_NQR_line_MHz": 2.02}, "Rh": {"Vzz_1e21_V_per_m2": -4.62, "asymmetry": 0.01}, "Sb": {"Vzz_1e21_V_per_m2": 8.82, "asymmetry": 0.02, "Vzz_axis": "along c", "isotope": "121Sb", "quadrupole_coupling_size_MHz": 116, "highest_NQR_line_MHz": 34.7}}}, "structure": {"cell": {"a": 3.915, "c": 5.392}, "sites": [["Co", "1a", 0, 0, 0], ["Rh", "1b", 0, 0, 0.5], ["Sb", "2d", "1/3", "2/3", 0.2333]], "relaxed_in": "r²SCAN", "starting_structure": "a calculated one from the Open Quantum Materials Database"}, "ground_state": {"method": "r²SCAN", "program": "dft", "energy_above_hull_meV_per_atom": 113, "magnetic_order": "antiferromagnetic"}, "notes_on_the_results": {"notes": ["By Löwdin's projections, Sb's p orbital along the axis of Vzz holds 1.07 electrons, and the two across it 1.13 each on average. These counts move charge from anions to cations, so they compare only between sites with like neighbours, and to about 0.03 electron. In our tests an imbalance of under 0.2 electron followed the gradient poorly.", "At Co and Rh, a coarser mesh of k-points may change the gradient by up to a quarter, or by 0.04 × 10²¹ V/m² where it is small.", "The remaining notes are on the crystal's structure and ground state.", "Only some starts reach its moments, and DFT often gives such a metal moments that the real one lacks, so this one's may not be real."]}, "run_times": {"this_property": ["r²SCAN single point with electric field gradients, 2 runs (8 atoms, spin-polarised): 81 s (1,296 k-points) and 2.3 min (2,640 k-points) on 16 vCPUs (AMD EPYC).", "r²SCAN single point (8 atoms, 1,950 k-points, spin-polarised): 2.5 min on 16 vCPUs (AMD EPYC).", "Together these used 99 vCPU-minutes."]}}